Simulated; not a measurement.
{"material": "amorphous SiO₂/largely crystalline HfO₂ with an oxide layer of 75% Al and 25% Y", "family": "dipole layers between amorphous silica and largely crystalline hafnia", "design": {"dopant": "Al", "codopant": "Y", "share": 25}, "added_cations_1e14_per_cm2": {"Al": 5.44, "Y": 1.81}, "method": "Learned potentials made this structure. NEP89 quenched the two films, and PET-MAD relaxed them, and then, with every mass set to 25 u, melted the middle of the stack at 5000 K, held it at 3200 K for 4.5 ps, cooled it to 1400 K in 9 ps and then to 100 K, and relaxed it. r²SCAN at 500 eV (PAW, Γ point, dipole correction) then relaxed it for up to 12 steps, towards 0.12 eV/Å. Atoms tagged 0 stayed where the potentials put them, and those tagged 2 moved as one body. The undoped stacks' and crystalline oxides' values were calculated beforehand in the DFT code, with the same PAW files. A threshold shift is the vacuum step of a blank, which is the same stack with a layer of HfO₂, less this stack's.", "check_against_measurements": "This method missed its check: for six elements, differences between mean shifts were 0.32 V off, where 0.25 was allowed and predicting no change gives 0.44. That supports a large change's direction, and not its size. The other quantities are unchecked. Measured with Al alone, in other stacks: +40 mV for each 10¹⁴/cm² (Suarez-Segovia et al., IEEE Electron Device Letters), and +0.12 V for 0.56 nm of its oxide (Zheng et al., IEEE Transactions on Electron Devices, 2022). Measured with Y alone, in other stacks: −0.14 V for 0.1 nm of its oxide, and −0.22 V for 0.7 nm (Zheng et al., IEEE Transactions on Electron Devices, 2022).", "limits": "There is no silicon channel, gate metal or fixed charge, and the layer was put at the interface by hand. The potentials have no explicit long-range electrostatics. PET-MAD's energies favour large dipoles more than r²SCAN's do, so it probably exaggerates differences between layers. The slab's free faces can set its gap. The melt's height is fixed by an assumed volume for each oxide, which the added thickness mostly repeats.", "note": "This is one small glass. Its step scatters from glass to glass by 0.6 to 1.2 V, depending on the layer, so only the mean of many is a prediction. A state's shares are as the DFT code divides it among the atoms, and another division would give other shares.", "zero_of_the_shifts": "The blank only adds HfO₂ to HfO₂, which should shift nothing, yet its vacuum step lies 0.26 ± 0.05 V from that of the stack with no layer, for an unknown cause. So the zero of these shifts is unsure by about that much, and those from the blank were mostly more negative than the measured ones. This layer's mean shift is negative from the blank and positive from the stack with no layer, so the calculation doesn't show which way it moves a threshold.", "threshold_shift_of_all_cells_V": {"mean": -0.074, "standard_error": 0.081, "cells": 128, "mean_from_the_stack_with_no_layer": 0.19}, "r2SCAN": {"vacuum_step_hafnia_less_silica_eV": -1.05, "slab_gap_eV": 3.866, "highest_filled_state_shares": {"Si": 0.0, "O": 0.94, "Hf": 0.05, "Al": 0.0, "Y": 0.0}, "lowest_empty_state_shares": {"Si": 0.0, "O": 0.46, "Hf": 0.54, "Al": 0.0, "Y": 0.0}, "threshold_shift_V": -0.111, "largest_force_left_eV_per_angstrom": 0.064, "dopants": {"Al": {"effective_coordination_number": 4.62, "oxygen_bond_angstrom": 1.831, "share_of_its_oxygens_on_Si": 0.4, "share_of_its_oxygens_on_Hf": 0.76}, "Y": {"effective_coordination_number": 5.65, "oxygen_bond_angstrom": 2.258, "share_of_its_oxygens_on_Si": 0.54, "share_of_its_oxygens_on_Hf": 0.69}}, "Si_O_Si_bridges": 39, "oxygens_on_one_Si": 18, "O_O_bonds": 0}, "structure_from_the_learned_potentials": {"cell_angstrom": [10.5, 10.5, 29.0], "elements": "Si Si O O Si O Si O Si Si O O O O O O Si O O Si O O Si O O O O O Si O O O O Si O O Si Si O O Si O Si Si O O Si Si O O O O O O Si O O O O O O O Si O O Si O Si Si O O Si O O O O O O Hf O Hf O O O Hf O O O O O O O Hf O O Hf O O O Hf O Hf Hf Hf Hf O Hf O Hf Hf O Hf O O O O O Hf O O Hf Hf O O Hf Hf O O O O O O O O O Hf Hf O O O Hf O Hf Hf Al O Al O O O O Al Y O Al O Al O Y O O O O Al", "tags": "01010000111000011101111001001111111001100001110001010110001110011110111022211112211121111122122211112122122121122121211221212111121112221121111211111111111111111111", "positions_angstrom": [[4.026, 0.804, 6.14], [6.748, 1.725, 12.436], [7.85, 9.579, 5.294], [7.958, 6.658, 9.893], [6.425, 9.243, 6.052], [7.815, 1.216, 8.508], [9.622, 6.257, 5.969], [5.628, 2.714, 8.787], [3.144, 3.037, 15.199], [1.978, 3.253, 10.164], [0.137, 4.548, 14.65], [0.784, 2.546, 5.449], [5.471, 4.987, 5.5], [0.204, 5.222, 5.269], [9.85, 6.064, 7.588], [5.687, 5.187, 9.729], [7.168, 2.508, 9.325], [1.744, 9.615, 9.224], [6.724, 6.075, 7.561], [7.135, 5.517, 9.044], [0.727, 4.284, 9.786], [3.437, 3.984, 10.102], [9.732, 5.493, 13.56], [9.876, 7.841, 5.622], [8.093, 5.905, 5.46], [3.067, 4.655, 14.759], [2.8, 4.302, 5.388], [1.184, 4.244, 7.462], [6.924, 4.314, 14.262], [6.368, 8.739, 14.125], [1.296, 6.716, 8.856], [2.156, 1.982, 9.179], [7.434, 0.28, 12.758], [4.694, 4.056, 9.094], [7.869, 4.003, 9.022], [3.598, 0.368, 7.673], [8.024, 10.09, 8.417], [1.214, 8.103, 9.738], [3.3, 7.194, 13.296], [4.524, 2.376, 5.984], [1.084, 0.961, 5.752], [5.212, 10.276, 5.668], [9.383, 9.387, 5.864], [8.584, 8.04, 10.555], [10.128, 6.983, 13.928], [9.911, 1.52, 14.19], [1.238, 4.073, 5.85], [2.177, 0.593, 8.462], [4.113, 4.438, 7.641], [8.819, 9.341, 14.487], [6.049, 7.687, 5.653], [2.192, 7.768, 10.992], [2.629, 0.649, 5.271], [8.045, 9.403, 9.854], [7.692, 9.27, 13.307], [6.734, 9.429, 7.654], [9.28, 9.691, 7.469], [1.032, 0.646, 7.34], [7.208, 2.202, 10.935], [1.806, 2.506, 11.556], [10.189, 8.119, 10.333], [10.432, 10.447, 5.171], [4.257, 4.004, 6.083], [8.104, 8.247, 12.103], [7.145, 2.852, 13.553], [2.956, 8.409, 12.215], [4.089, 9.503, 11.863], [0.467, 5.274, 8.482], [6.082, 8.003, 15.559], [5.57, 5.006, 13.75], [2.111, 9.38, 13.279], [6.55, 6.152, 5.967], [5.492, 9.799, 23.017], [7.957, 8.38, 21.675], [2.942, 9.922, 23.131], [3.964, 10.241, 14.96], [0.201, 3.152, 18.929], [0.234, 1.46, 21.133], [1.651, 10.042, 17.63], [10.465, 9.95, 23.174], [9.793, 1.376, 22.821], [1.935, 3.181, 16.31], [0.216, 8.241, 21.114], [6.029, 6.208, 18.196], [9.56, 4.713, 22.688], [0.537, 8.265, 18.033], [0.939, 9.455, 15.7], [0.691, 5.075, 17.414], [1.295, 10.439, 19.506], [8.598, 6.564, 20.098], [3.053, 6.58, 23.058], [7.981, 4.528, 21.504], [4.216, 1.457, 19.252], [0.557, 3.039, 22.967], [8.426, 6.406, 23.149], [6.713, 9.984, 21.448], [4.552, 2.425, 15.678], [2.753, 2.864, 19.397], [3.153, 0.921, 17.475], [2.641, 8.447, 15.091], [5.521, 1.324, 21.212], [2.075, 6.782, 17.952], [4.196, 8.262, 22.569], [1.886, 3.035, 21.442], [5.037, 8.447, 18.827], [2.709, 8.289, 21.155], [1.598, 9.986, 21.524], [3.093, 4.919, 17.82], [4.248, 1.076, 22.822], [9.963, 1.2, 19.194], [9.219, 10.041, 19.982], [9.618, 8.055, 22.726], [0.366, 6.465, 23.03], [5.485, 8.095, 20.89], [2.787, 4.827, 21.214], [5.404, 3.179, 18.685], [5.774, 1.766, 23.829], [4.671, 5.069, 19.056], [4.098, 9.993, 19.508], [8.644, 2.985, 23.53], [6.922, 6.354, 21.631], [9.768, 5.071, 19.082], [8.032, 0.896, 22.1], [0.176, 4.643, 21.06], [4.316, 4.963, 22.723], [6.981, 2.688, 17.432], [8.166, 5.259, 13.931], [3.705, 6.926, 19.199], [1.746, 6.739, 15.82], [3.473, 3.04, 22.892], [5.669, 0.927, 17.673], [5.371, 5.067, 20.978], [5.142, 1.529, 12.547], [5.545, 6.792, 23.005], [2.726, 1.171, 21.3], [1.68, 6.49, 21.46], [3.579, 0.544, 13.11], [7.295, 6.993, 15.872], [6.005, 4.318, 23.509], [3.079, 8.577, 17.194], [9.493, 0.407, 15.609], [8.056, 4.253, 18.192], [9.294, 8.277, 19.164], [6.834, 2.833, 22.59], [4.494, 0.765, 16.328], [7.698, 1.079, 16.233], [1.756, 3.622, 18.066], [8.033, 1.493, 18.679], [2.531, 2.109, 14.023], [6.796, 9.481, 19.291], [6.936, 4.226, 15.945], [7.454, 5.724, 17.165], [0.445, 2.95, 13.087], [9.021, 6.534, 17.656], [7.233, 10.329, 17.707], [5.905, 9.036, 16.849], [4.221, 5.934, 14.192], [4.625, 7.222, 15.397], [9.703, 7.738, 15.879], [10.056, 4.716, 12.215], [0.121, 0.89, 17.295], [0.985, 6.306, 19.534], [8.692, 9.309, 17.349], [1.402, 4.951, 15.741]]}, "structure_after_r2SCAN": {"cell_angstrom": [10.5, 10.5, 29.0], "elements": "Si Si O O Si O Si O Si Si O O O O O O Si O O Si O O Si O O O O O Si O O O O Si O O Si Si O O Si O Si Si O O Si Si O O O O O O Si O O O O O O O Si O O Si O Si Si O O Si O O O O O O Hf O Hf O O O Hf O O O O O O O Hf O O Hf O O O Hf O Hf Hf Hf Hf O Hf O Hf Hf O Hf O O O O O Hf O O Hf Hf O O Hf Hf O O O O O O O O O Hf Hf O O O Hf O Hf Hf Al O Al O O O O Al Y O Al O Al O Y O O O O Al", "tags": "01010000111000011101111001001111111001100001110001010110001110011110111022211112211121111122122211112122122121122121211221212111121112221121111211111111111111111111", "positions_angstrom": [[4.026, 0.804, 6.14], [6.642, 2.016, 12.374], [7.85, 9.579, 5.294], [7.911, 6.718, 9.93], [6.425, 9.243, 6.052], [7.815, 1.216, 8.508], [9.622, 6.257, 5.969], [5.628, 2.714, 8.787], [3.096, 3.569, 15.122], [2.03, 3.233, 10.137], [0.112, 4.935, 14.549], [0.784, 2.546, 5.449], [5.471, 4.987, 5.5], [0.204, 5.222, 5.269], [9.85, 6.064, 7.588], [5.697, 5.194, 9.728], [7.186, 2.549, 9.278], [1.698, 9.638, 9.215], [6.724, 6.075, 7.561], [7.139, 5.555, 9.051], [0.752, 4.235, 9.798], [3.464, 3.984, 10.103], [9.718, 5.882, 13.466], [9.876, 7.841, 5.622], [8.093, 5.905, 5.46], [3.021, 5.18, 14.678], [2.8, 4.302, 5.388], [1.184, 4.244, 7.462], [6.869, 4.691, 14.12], [6.286, 9.084, 14.046], [1.264, 6.705, 8.928], [2.18, 1.996, 9.141], [7.315, 0.569, 12.691], [4.719, 4.063, 9.085], [7.885, 4.047, 8.957], [3.598, 0.368, 7.673], [8.024, 10.09, 8.417], [1.168, 8.132, 9.766], [3.376, 7.74, 13.271], [4.524, 2.376, 5.984], [1.084, 0.961, 5.752], [5.212, 10.276, 5.668], [9.383, 9.387, 5.864], [8.544, 8.106, 10.597], [10.047, 7.368, 13.885], [9.849, 1.987, 14.018], [1.238, 4.073, 5.85], [2.177, 0.593, 8.462], [4.113, 4.438, 7.641], [8.764, 9.753, 14.395], [6.049, 7.687, 5.653], [2.157, 7.907, 11.031], [2.629, 0.649, 5.271], [8.033, 9.45, 9.859], [7.623, 9.575, 13.243], [6.734, 9.429, 7.654], [9.28, 9.691, 7.469], [1.032, 0.646, 7.34], [7.216, 2.39, 10.892], [1.915, 2.426, 11.551], [10.147, 8.155, 10.359], [10.432, 10.447, 5.171], [4.257, 4.004, 6.083], [8.039, 8.456, 12.115], [7.001, 3.195, 13.447], [2.883, 8.82, 12.112], [3.871, 9.986, 11.609], [0.467, 5.274, 8.482], [6.052, 8.392, 15.503], [5.53, 5.446, 13.65], [1.992, 9.79, 13.137], [6.55, 6.152, 5.967], [5.403, 10.317, 22.896], [7.869, 8.898, 21.554], [2.853, 10.441, 23.01], [3.817, 10.779, 14.785], [0.151, 3.665, 18.828], [0.134, 1.988, 21.012], [1.564, 10.567, 17.502], [10.376, 10.468, 23.053], [9.705, 1.894, 22.7], [1.89, 3.696, 16.225], [0.13, 8.749, 20.995], [6.004, 6.639, 18.074], [9.472, 5.231, 22.567], [0.486, 8.782, 17.927], [0.875, 9.96, 15.574], [0.633, 5.598, 17.296], [1.221, 10.974, 19.379], [8.534, 7.073, 20.009], [2.964, 7.098, 22.937], [7.893, 5.046, 21.383], [4.145, 1.975, 19.1], [0.468, 3.557, 22.846], [8.338, 6.924, 23.028], [6.624, 10.502, 21.327], [4.508, 2.967, 15.587], [2.694, 3.383, 19.275], [3.081, 1.436, 17.34], [2.618, 8.98, 14.982], [5.432, 1.842, 21.091], [2.023, 7.301, 17.842], [4.108, 8.78, 22.448], [1.798, 3.553, 21.321], [4.952, 8.978, 18.705], [2.621, 8.807, 21.034], [1.509, 10.504, 21.403], [3.03, 5.432, 17.707], [4.16, 1.594, 22.701], [9.884, 1.713, 19.066], [9.162, 10.561, 19.882], [9.53, 8.573, 22.605], [0.278, 6.984, 22.909], [5.393, 8.608, 20.772], [2.698, 5.345, 21.093], [5.347, 3.659, 18.554], [5.685, 2.284, 23.708], [4.619, 5.56, 18.924], [4.042, 10.52, 19.41], [8.555, 3.504, 23.409], [6.834, 6.872, 21.51], [9.704, 5.575, 18.978], [7.944, 1.414, 21.979], [0.094, 5.162, 20.946], [4.227, 5.481, 22.602], [6.916, 3.147, 17.285], [8.146, 5.548, 13.699], [3.668, 7.426, 19.072], [1.691, 7.259, 15.713], [3.384, 3.558, 22.771], [5.591, 1.382, 17.491], [5.29, 5.562, 20.855], [5.024, 1.883, 12.408], [5.456, 7.31, 22.884], [2.638, 1.689, 21.179], [1.591, 7.008, 21.339], [3.311, 1.084, 12.804], [7.291, 7.394, 15.749], [5.916, 4.837, 23.388], [3.03, 9.113, 17.097], [9.443, 0.867, 15.46], [8.029, 4.707, 18.053], [9.23, 8.797, 19.075], [6.745, 3.351, 22.469], [4.388, 1.282, 16.149], [7.656, 1.55, 16.094], [1.694, 4.148, 17.957], [7.951, 1.962, 18.546], [2.472, 2.657, 13.952], [6.734, 9.977, 19.168], [6.926, 4.65, 15.798], [7.431, 6.168, 17.064], [0.451, 3.362, 12.941], [8.97, 7.021, 17.579], [7.176, 10.804, 17.569], [5.896, 9.458, 16.752], [4.22, 6.415, 14.14], [4.598, 7.621, 15.411], [9.689, 8.202, 15.81], [10.167, 5.186, 12.102], [0.026, 1.396, 17.16], [0.92, 6.817, 19.414], [8.647, 9.802, 17.236], [1.35, 5.467, 15.634]]}, "run_times": ["melt and quench of 2 cells with the learned potential PET-MAD, 64 runs (164 atoms): 2,008 to 5,995 s each on 4 vCPUs (AMD EPYC, Intel Xeon).", "r²SCAN relaxation, 128 runs (164 atoms): 88 to 833 s each on 16 vCPUs (AMD EPYC, Intel Xeon).", "HSE06 single point, 4 runs (164 atoms): 411 to 614 s each on 16 vCPUs (AMD EPYC)."]}